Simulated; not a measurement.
{"formula": "Tl4InSbCl12", "space_group": "P4/mmm", "property": "refractive index and optical absorption", "method": {"name": "r²SCAN+rVV10 by independent particles, moved to HSE06's gap, without excitons, local fields, phonons or spin–orbit coupling", "program": "dft", "known_error": "In our tests on 54 crystals with direct gaps over 1.2 eV, it missed the refractive index measured below the gap by 3% on average, while Abbe numbers were about a quarter too high, and absorption near the edge was often only half the measured."}, "notes": ["If p, d or f levels of Tl and Sb form a band edge, spin–orbit coupling mixes them, which can brighten a weak or forbidden transition, though not one that parity forbids, and can shrink the spread between polarisations.", "The onsets share the error of HSE06's gap. In our tests on 150 semiconductors to which it gave 1 to 4 eV, HSE06 missed the measured gap by 0.3 eV on average, and was up to about 1 eV too narrow in ionic ones.", "In our tests on five halides of Tl or Pb, HSE06's gap with the coupling was 0.4 to 1.0 eV narrower than the measured one.", "The remaining notes are on the crystal's structure and ground state.", "Without spin–orbit coupling, the gap in r²SCAN+rVV10 of a halide of Tl or Pb is typically about 10% too narrow."], "structure": {"cell": {"a": 6.998, "c": 9.907}, "sites": [["Tl", "4i", 0, 0.5, 0.2191], ["In", "1a", 0, 0, 0], ["Sb", "1d", 0.5, 0.5, 0.5], ["Cl", "2g", 0, 0, 0.2524], ["Cl", "2h", 0.5, 0.5, 0.2581], ["Cl", "4j", 0.254, 0.254, 0], ["Cl", "4k", 0.259, 0.259, 0.5]], "relaxed_in": "r²SCAN+rVV10", "starting_structure": "a guess, made by putting other elements into another crystal's structure, and relaxing or resizing it with learned potentials"}, "values": {"refractive_index_at_long_wavelengths": 2.01, "electronic_permittivity": 4.05, "refractive_index_at_589_nm": 2.1, "refractive_index_at_589_nm_by_polarisation": {"across c": 2.08, "along c": 2.12}, "birefringence_at_long_wavelengths": 0.009, "birefringence_at_589_nm": 0.034, "abbe_number": null, "onset_of_direct_absorption_at_1_per_μm_eV": 2.56, "onset_above_band_gap_eV": 0.22, "onset_of_direct_absorption_at_10_per_μm_eV": 5.64, "direct_absorption_at_589_nm_per_μm": 0, "efficiency_of_an_ideal_solar_cell_0.5_μm_thick_by_direct_absorption_percent": 11.1}, "ground_state": {"method": "r²SCAN+rVV10", "program": "dft", "energy_above_hull_meV_per_atom": 0, "magnetic_order": "none"}, "notes_on_the_results": {"notes": ["Every transition is moved up by 0.63 eV, which makes the least direct gap 2.36 eV, as in HSE06. That is also its band gap, to within 0.02 eV. The calculated cell is nearly 2 copies of a smaller one, whose bands it folds together, so the least direct gap here may be an indirect gap of that smaller cell.", "The transition across r²SCAN+rVV10's least direct gap, at Γ in this cell's folded zone, is weak: its Kane energy 2|p|²/m is 0.28 eV, as a mean over polarisations (0.00 across c and 0.84 along c). The first transition at that point whose mean Kane energy is 1 eV or more lies 2.66 eV higher.", "Some polarisation reaches 1 per μm at 2.38 eV, and at 2.83 eV all of them do, a spread of 0.45 eV. By axis, it is first reached at 2.83 eV across c and 2.38 eV along c.", "Up to 9 eV, the mean ε₂, smoothed by 0.1 eV, has peaks of 0.91 at 3.0 eV, 0.77 at 3.9 eV and 8.0 at 7.2 eV.", "The mean index rises by 0.0866 from 656 to 486 nm, for an Abbe number of 12.7, which doesn't count, since the crystal absorbs at or near those wavelengths.", "Sunlight (AM1.5G) offers 8.3 mA/cm² above the band gap of 2.34 eV, of which a film 500 nm thick on a mirror, with no reflection at its front, absorbs 5.9. With only the radiative loss of a perfect absorber with that gap, a film's efficiency would be 11.1%."]}, "run_times": {"this_property": ["HSE06 single point (18 atoms, 32 k-points): 38 s on 16 vCPUs (Intel Xeon).", "r²SCAN+rVV10 single point with independent-particle optics (18 atoms, 36 k-points, 18-point k-mesh for the optics, 169 bands, k·p interpolation between the k-points): 74 s on 4 vCPUs (Intel Xeon).", "r²SCAN+rVV10 single point with independent-particle optics (18 atoms, 36 k-points, 1 k-point for the optics, 33 empty bands): 48 s on 4 vCPUs (Intel Xeon).", "Together these used 18 vCPU-minutes."]}}